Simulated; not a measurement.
{"formula": "FeCoIr2Be2Si2", "space_group": "P-4m2", "property": "orbital make-up of the electronic states", "method": {"name": "r²SCAN, with Löwdin's projections of the states", "program": "our DFT code", "known_error": "In our tests on 61 crystals, our DFT code and VASP agreed within 0.05 eV on a centre and 1 point on a share nine times in ten, but another choice of orbitals often changes a share by 10 to 60% of itself, and typically moves a centre by 0.1 eV, or by 0.3 for an early metal's d and 0.7 for a metal's p."}, "notes": ["Our DFT code projects the states on free atoms' orbitals, made orthogonal by Löwdin's method, and our own script averages over energy, so counts and shares are approximate.", "A shell's centre is the mean energy of the middle 80% of its filled states, over all its element's atoms, and its marks are the means around their 10% and 90% points. Its count includes its share of the bonds, so a formally empty shell has one too.", "Energies are from the Fermi level, and states are counted down to −12 eV, or −17 for Si 3p. A shell may have gaps between its marks, so its centre is a mean and needn't be a level. Weight in a distant band can pull a mark far out, and the centre too.", "Densities of states are of both spins, and are converged to about 5%, except beside narrow peaks and in dips. Those at the Fermi level are averaged over about 0.1 eV, so beside a steep edge they take in its tail.", "The rest of the states lies in shells that aren't named, such as most elements' outer s, or in no orbital, as between the atoms. Most metals' empty p shells aren't projected on, so their neighbours' counts and shares take in part of that weight.", "These states are calculated without spin–orbit coupling, which would split Ir 5d.", "The remaining notes are on the crystal's structure and ground state.", "r²SCAN puts the magnetic metals Cr, Fe and Co too low in energy beside many of their compounds, so one that has been made can seem unstable, most of all where that element is among its competing phases."], "structure": {"cell": {"a": 3.925, "c": 5.558}, "sites": [["Fe", "1a", 0, 0, 0], ["Co", "1c", 0.5, 0.5, 0.5], ["Ir", "1b", 0.5, 0.5, 0], ["Ir", "1d", 0, 0, 0.5], ["Be", "2g", 0, 0.5, 0.2441], ["Si", "2g", 0, 0.5, 0.7554]], "relaxed_in": "r²SCAN", "starting_structure": "a calculated one from the Open Quantum Materials Database"}, "values": {"filled_shells": {"Fe 3d": {"electrons_per_atom": 7.1, "centre_eV": -1.54, "lower_mark_eV": -4.6, "upper_mark_eV": -0.6}, "Co 3d": {"electrons_per_atom": 8.0, "centre_eV": -2.0, "lower_mark_eV": -4.6, "upper_mark_eV": -0.9}, "Ir 5d": {"electrons_per_atom": 8.1, "centre_eV": -4.2, "lower_mark_eV": -7.0, "upper_mark_eV": -1.5}, "Si 3p": {"electrons_per_atom": 2.7, "centre_eV": -5.56, "lower_mark_eV": -8.1, "upper_mark_eV": -2.0}}, "states_at_the_fermi_level_per_eV_per_atom": 0.17, "mean_states_per_eV_per_atom_in_ranges_from_the_fermi_level": {"−1.5 to 0 eV": 0.81, "−0.3 to 0 eV": 0.21, "0 to 0.3 eV": 0.16, "0 to 1.5 eV": 0.32}, "shares_at_the_fermi_level_percent": {"Co 3d": 30, "Fe 3d": 21, "Ir 5d": 21, "Si 3p": 9, "the rest": 20}, "states_at_the_fermi_level_per_eV_per_atom_of_its_element": {"Fe 3d": 0.29, "Co 3d": 0.41, "Ir 5d": 0.14, "Si 3p": 0.059}}, "ground_state": {"method": "r²SCAN", "program": "our DFT code", "energy_above_hull_meV_per_atom": 9, "magnetic_order": "none"}, "notes_on_the_results": {"notes": ["Within 1.5 eV of the Fermi level the density of states, per eV and atom and averaged over about 0.1 eV, is highest (1.44) at the lower end of that range. Within 1.5 eV of the Fermi level it is lowest (0.15) at +0.40 eV."]}, "run_times": {"this_property": ["Our DFT code, r²SCAN single point with density of states (8 atoms, 567 k-points, 3,468-point k-mesh for the density of states): 30 s on 4 vCPUs (AMD EPYC)."]}}